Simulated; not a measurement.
{"formula": "Ca6PtBi2", "space_group": "P-62m", "property": "orbital make-up of the electronic states", "method": {"name": "r²SCAN+rVV10, with Löwdin's projections of the states", "program": "our DFT code", "known_error": "In our tests on 61 crystals, our DFT code and VASP agreed within 0.05 eV on a centre and 1 point on a share nine times in ten, but another choice of orbitals often changes a share by 10 to 60% of itself, and typically moves a centre by 0.1 eV, or by 0.3 for an early metal's d and 0.7 for a metal's p."}, "notes": ["Our DFT code projects the states on free atoms' orbitals, made orthogonal by Löwdin's method, and our own script averages over energy, so counts and shares are approximate.", "A shell's centre is the mean energy of the middle 80% of its filled states, over all its element's atoms, and its marks are the means around their 10% and 90% points. Its count includes its share of the bonds, so a formally empty shell has one too.", "Energies are from the Fermi level, and states are counted down to −12 eV, or −17 for Bi 6s and Bi 6p. A shell may have gaps between its marks, so its centre is a mean and needn't be a level. Weight in a distant band can pull a mark far out, and the centre too.", "Densities of states are of both spins, and are converged to about 5%, except beside narrow peaks and in dips. Those at the Fermi level are averaged over about 0.1 eV, so beside a steep edge they take in its tail.", "The empty d shell of Ca is projected on for the shares, and not for the counts.", "The d shell of Ca is wide enough to take in part of the neighbours' states, so its weight at the Fermi level can be too high.", "These states are calculated without spin–orbit coupling, which would split Bi 6p and Pt 5d."], "caution": "Some of these results are doubtful; see the notes after them.", "structure": {"cell": {"a": 8.337, "c": 4.509}, "sites": [["Ca", "3f", 0.4003, 0, 0], ["Ca", "3g", 0.7592, 0, 0.5], ["Pt", "1a", 0, 0, 0], ["Bi", "2d", "1/3", "2/3", 0.5]], "relaxed_in": "r²SCAN+rVV10", "starting_structure": "a calculated one from the Alexandria database"}, "values": {"filled_shells": {"Pt 5d": {"electrons_per_atom": 9.5, "centre_eV": -2.83, "lower_mark_eV": -3.2, "upper_mark_eV": -2.6}, "Bi 6s": {"electrons_per_atom": 1.9, "centre_eV": -10.92, "lower_mark_eV": -11.1, "upper_mark_eV": -9.2}, "Bi 6p": {"electrons_per_atom": 4.9, "centre_eV": -2.41, "lower_mark_eV": -3.5, "upper_mark_eV": -1.1}}, "states_at_the_fermi_level_per_eV_per_atom": 0.45, "mean_states_per_eV_per_atom_in_ranges_from_the_fermi_level": {"−1.5 to 0 eV": 0.37, "−0.3 to 0 eV": 0.57, "0 to 0.3 eV": 0.38, "0 to 1.5 eV": 0.73}, "shares_at_the_fermi_level_percent": {"Ca 3d": 49, "Bi 6p": 8, "Pt 5d": 1, "the rest": 41}, "states_at_the_fermi_level_per_eV_per_atom_of_its_element": {"Ca 3d": 0.33, "Pt 5d": 0.047, "Bi 6s": 0.006, "Bi 6p": 0.17}}, "ground_state": {"method": "r²SCAN+rVV10", "program": "our DFT code", "energy_above_hull_meV_per_atom": 50, "magnetic_order": "ferromagnetic", "kind_of_order_is_decided_in_this_method": false}, "notes_on_the_results": {"notes": ["Within 1.5 eV of the Fermi level the density of states, per eV and atom and averaged over about 0.1 eV, is highest (1.40) at +1.25 eV. Within 1.5 eV of the Fermi level it is lowest (0.12) at −0.95 eV.", "The rest of the states lies in shells that aren't named, such as most elements' outer s, or in no orbital, as between the atoms. At the Fermi level it is so large that the named shells are a poor description. Most metals' empty p shells aren't projected on, so their neighbours' counts and shares take in part of that weight.", "The remaining notes are on the crystal's structure and ground state.", "The magnetic order is undecided, since a rougher run with opposed spins, which are slight within the atomic spheres, ended near or below parallel spins and wasn't followed up. DFT often gives a metal weak moments that the real one lacks, so this one's may not be real."]}, "run_times": {"this_property": ["Our DFT code, r²SCAN+rVV10 single point with density of states, 2 runs (9 atoms, 200 k-points, 1,215-point k-mesh for the density of states, spin-polarised): 66 to 71 s each on 16 vCPUs (AMD EPYC).", "Of these, the runs added for the analysis of the shells (methods run: r²SCAN+rVV10) used 18 vCPU-minutes.", "Of these, the runs added for the analysis of the Fermi level (methods run: r²SCAN+rVV10) used 19 vCPU-minutes.", "A calculation may also rest on runs that weren't added for it."]}}